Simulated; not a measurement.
{"formula": "Ag2HgGeTe3Se", "space_group": "Cm", "property": "refractive index and optical absorption", "method": {"name": "r²SCAN+rVV10 by independent particles, moved to HSE06's gap, without excitons, local fields, phonons or spin–orbit coupling", "program": "dft", "known_error": "In our tests on 54 crystals with direct gaps over 1.2 eV, it missed the refractive index measured below the gap by 3% on average, while Abbe numbers were about a quarter too high, and absorption near the edge was often only half the measured."}, "notes": ["The onsets share the error of HSE06's gap. In our tests on 80 compounds of Cu or Ag, HSE06 missed the measured gap by 0.35 eV on average, and was usually too narrow.", "The remaining notes are on the crystal's structure and ground state.", "The ground state's two gaps alone don't show whether spin–orbit coupling has inverted the bands.", "r²SCAN+rVV10 puts Cu's and Ag's filled d levels too high, so such a compound's gap is typically 0.6 to 1.1 eV too narrow, and can close.", "With spin–orbit coupling a gap in r²SCAN+rVV10 is usually too narrow, unless the bands are inverted, so it needn't be nearer the real one than the gap without."], "caution": "Some of these results are doubtful; see the notes after them.", "values": {"refractive_index_at_long_wavelengths": 3.51, "electronic_permittivity": 12.3, "refractive_index_at_589_nm": 3.29, "refractive_index_at_589_nm_by_polarisation": {"nearly perpendicular to the ab plane": 3.22, "at 9° from a": 3.09, "along b": 3.58}, "birefringence_at_long_wavelengths": 0.452, "birefringence_at_589_nm": 0.488, "abbe_number": null, "onset_of_direct_absorption_at_1_per_μm_eV": 0.57, "onset_above_band_gap_eV": 0.04, "onset_of_direct_absorption_at_10_per_μm_eV": 1.41, "direct_absorption_at_589_nm_per_μm": 27, "efficiency_of_an_ideal_solar_cell_0.5_μm_thick_by_direct_absorption_percent": 15.3}, "structure": {"cell": {"a": 8.817, "b": 8.832, "c": 7.516, "beta": 125.12}, "sites": [["Ag", "4b", 0, 0.2281, 0], ["Hg", "2a", 0.5677, 0, 0.4985], ["Ge", "2a", 0.0339, 0, 0.4704], ["Te", "2a", 0.669, 0, 0.2062], ["Te", "4b", 0.1263, 0.2314, 0.7312], ["Se", "2a", 0.1574, 0, 0.2621]], "relaxed_in": "r²SCAN+rVV10", "starting_structure": "a calculated one from the Open Quantum Materials Database"}, "ground_state": {"method": "r²SCAN+rVV10", "program": "dft", "energy_above_hull_meV_per_atom": 27, "magnetic_order": "none"}, "notes_on_the_results": {"notes": ["Every transition is moved up by 0.36 eV, which makes the least direct gap 0.52 eV, as in HSE06. That is also its band gap.", "The transition across r²SCAN+rVV10's least direct gap, at Γ, is allowed: its Kane energy 2|p|²/m is 1.6 eV, as a mean over polarisations. Another strong transition lies only 0.09 eV higher, and isn't counted.", "Some polarisation reaches 1 per μm at 0.52 eV, and at 0.97 eV all of them do, a spread of 0.44 eV.", "Up to 8 eV, the mean ε₂, smoothed, has peaks of 8.2 at 2.1 eV and 11 at 3.8 eV.", "Light of 589 nm lies above the direct gap, so the index there is the real part of a complex one, which we haven't tested and which can change fast with the wavelength. The mean index doesn't rise from 656 nm to 486, where it is 3.46 and 2.96, so it has no Abbe number.", "Sunlight (AM1.5G) offers 66.1 mA/cm² above the band gap of 0.52 eV, of which a film 500 nm thick on a mirror, with no reflection at its front, absorbs 63.6. With only the radiative loss of a perfect absorber with that gap, a film's efficiency would be 15.3%. That is as uncertain as the absorption near the edge.", "The shift exceeds the gap that it corrects, so the strength of the absorption near the edge is uncertain. If p, d or f levels of Hg and Te form a band edge, spin–orbit coupling mixes them, which can shrink the spread between polarisations.", "Spin–orbit coupling, which is left out, narrows the least direct gap by 0.16 eV, and may move the onsets by as much. A solar cell's efficiency could be far from this one.", "Spin–orbit coupling may invert these bands, which would make this spectrum's edge false.", "The remaining notes are on the crystal's structure and ground state.", "The crystal's relaxation moved far from the starting structure."]}, "run_times": {"this_property": ["HSE06 single point with band energies, 2 runs (8 atoms, 75 k-points): 2.1 min (bands at 2 k-points) and 3.9 min (bands at 5 k-points) on 16 vCPUs (AMD EPYC).", "HSE06 single point (8 atoms, 75 k-points): 2.4 min on 16 vCPUs (AMD EPYC).", "r²SCAN+rVV10 single point with independent-particle optics, 2 runs (8 atoms, 128 k-points): 83 s (1 k-point for the optics, 11 empty bands) and 63 min (43 empty bands) on 4 vCPUs.", "Together these used 6.5 vCPU-hours."]}}